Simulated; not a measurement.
{"formula": "Ba3Sn4", "space_group": "P4_2/mnm", "property": "electric field gradients and quadrupole couplings", "method": {"name": "r²SCAN", "program": "dft", "known_error": "In our tests on 74 crystals, 83 quadrupole couplings of various elements lay typically 10% from the measured ones, and within 25% four times in five, though small ones can be far off."}, "notes": ["The gradients are for atoms at rest. Vzz is the tensor's principal value of largest size. A coupling is the size of eQVzz/h, for the isotope's tabulated quadrupole moment Q (Stone, IAEA, INDC(NDS)-0833, 2021). A site's number counts its element's sites in the structure's order.", "Spin–orbit coupling is left out, which can move the gradients at and beside Sn. In our tests it moved some heavy elements' by next to nothing, and Bi's in Bi₂Se₃ by over half."], "caution": "Some of these results are doubtful; see the notes after them.", "structure": {"cell": {"a": 9.013, "c": 13.048}, "sites": [["Ba", "4d", 0, 0.5, 0.25], ["Ba", "4e", 0, 0, 0.1624], ["Ba", "4f", 0.3446, 0.3446, 0], ["Sn", "8i", 0.0546, 0.6634, 0], ["Sn", "8j", 0.2024, 0.2024, 0.3495]], "relaxed_in": "r²SCAN", "starting_structure": "a guess, made by putting other elements into another crystal's structure, and relaxing or resizing it with learned potentials"}, "values": {"sites": {"Ba1": {"Vzz_1e21_V_per_m2": -3.06, "asymmetry": 0.0, "Vzz_axis": "along c", "isotope": "137Ba", "quadrupole_coupling_size_MHz": 17.5, "highest_NQR_line_MHz": 8.73}, "Ba2": {"Vzz_1e21_V_per_m2": -3.72, "asymmetry": 0.66, "Vzz_axis": "at right angles to c (towards a neighbouring Sn)", "isotope": "137Ba", "quadrupole_coupling_size_MHz": 21.2, "highest_NQR_line_MHz": 11.4}, "Ba3": {"Vzz_1e21_V_per_m2": -6.51, "asymmetry": 0.69, "Vzz_axis": "at right angles to c (towards a neighbouring Sn)", "isotope": "137Ba", "quadrupole_coupling_size_MHz": 37.1, "highest_NQR_line_MHz": 20.0}, "Sn1": {"Vzz_1e21_V_per_m2": 10.8, "asymmetry": 0.89}, "Sn2": {"Vzz_1e21_V_per_m2": -19.4, "asymmetry": 0.07}}}, "ground_state": {"method": "r²SCAN", "program": "dft", "energy_above_hull_meV_per_atom": 7, "magnetic_order": "none"}, "notes_on_the_results": {"notes": ["Where the asymmetry is near 1, Vzz's sign and axis say little.", "The remaining notes are on the crystal's structure and ground state.", "In r²SCAN, a gap as narrow as this crystal's is often half the real one, or less."]}, "run_times": {"this_property": ["r²SCAN single point with electric field gradients (28 atoms, 36 k-points): 48 s on 4 vCPUs (Intel Xeon)."]}}